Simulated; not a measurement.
{"film": "amorphous Ga–Zn oxide (Ga:Zn = 2:1)", "defect": "an oxygen vacancy", "method": "Plane-wave PAW DFT in VASP 6.6.1, with the potentials In_d, Ga_d_GW, Zn, O and H, at 450 eV, in a periodic amorphous cell of about 72 metal atoms, made self-consistent at the one k-point (¼, ¼, ¼). Each run begins with a rough one in PBEsol, which in a charged cell gives a BRMIX warning, as it starts from neutral atoms. Every run is a single point at a structure that r²SCAN relaxed in our DFT code, in a cell that a learned potential had quenched. A defect's structure is a minimum from a search about one site. It needn't be the lowest there, nor its charge the stable one. The cell has one defect for about 100 O, and a uniform background cancels any charge. Its O are matched to the perfect film's by the least movement, which also names any vacant site, and a distance from the defect is from the nearest of that site and its H. r²SCAN and LAK are meta-GGAs, and HSE06 is a screened hybrid. A hyperfine coupling, as ESR or ENDOR sees it, is between the cell's one unpaired electron and a nucleus, with the atoms at rest, scalar relativity and no spin–orbit coupling. It has an isotropic (Fermi contact) part and a dipolar one, and its principal values include both. The core's polarisation is included for O, and left out for the metals. The nuclear g-factors are 5.586 for ¹H, −0.758 for ¹⁷O, 1.231 for ¹¹⁵In, 1.344 for ⁶⁹Ga and 0.350 for ⁶⁷Zn, from PySCF's table. An atom's spin is that within its own sphere, so the atoms' spins add up to less than one, and H's small sphere holds only about 37% of a neutral H atom's. The spread is the share of the atoms over which the spin lies, by the participation ratio of their spins' sizes. The pattern's standard deviation is that in field of all the ESR lines together, resolved splittings included, from the couplings of all the cell's In, Ga and H, taken as those isotopes, over all directions, at a g of 2 and in a much greater field. It isn't one line's width, and where one nucleus gives most of it, ESR may see separate lines. In, Ga and Zn count as bonded to O within 2.65, 2.35 and 2.5 Å, and to H within 2.45, 2.2 and 2.25, and H to O within 1.3. Sites with no such form, which can be most of them, give no value. Two sites that lead to one form count once, and a quantity is over those that have it in all its methods.", "film's_making": "The film is modelled by 8 cubic, periodic and stoichiometric cells of 168 atoms, with no surface and no hydrogen of their own. A learned potential cooled each from a melt, at 10 K/ps from 1,900 to 700 K, at no pressure. r²SCAN relaxed the cells to zero pressure, though a cube keeps a shear stress of about 1 GPa, and aged them: it put a vacancy (neutral, and +2) or a proton at each O, or a hydride beside each metal atom, relaxed, undid that and relaxed again, and kept any form that was over 0.04 eV lower with no O–O or metal–metal bond. A wider search can still find lower ones. A sputtered or ALD film isn't made so, and its structure may differ.", "known_errors": "Such a form is almost never the stable one, and many sites have none. Of about 2,100, 99% lay over the mean of the two neighbouring charges in HSE06, and a neutral H atom by 1.7 to 3.2 eV. In eight small radicals in r²SCAN, each element's largest principal values were on average within 3% of those of PySCF with all electrons. In another, whose spin lies in a p orbital of O, r²SCAN's isotropic part there was 50% too large, and HSE06's 4%. At a Zn with spin in its d shell, the core's term that is left out can exceed the isotropic coupling. In six defects' cells in r²SCAN, four k-points moved the largest isotropic coupling by at most 3%, though in three the gap closed, so a larger cell, which wasn't tried, might not hold the electron so. LAK's and HSE06's values are at r²SCAN's structure, and would differ at their own. No second code has repeated a film.", "lab_check": "Against the largest principal values at ten nuclei, of interstitial Zn in ZnSe, H in CaF₂, muonium in MgO and the radicals ZnH, GaO and InO, HSE06's median miss was 5%, with eight within 30%, which passes our bars of 15% and three quarters. r²SCAN's was 5%, and LAK's 6%. But the only Ga and In among them, in GaO and InO, were 46 and 68% too small in HSE06, 30 and 44% in r²SCAN, and 10 and 12% in LAK. We found no measured coupling of a vacancy, or in a film.", "summary_of": "Hyperfine couplings", "density_g/cm³": 5.08, "cells": 8, "the standard deviation of the whole ESR pattern at charge +1, in mT": {"values": 33, "how_many_of_those_are_of_a_form_that": {"lies over another that a wider search found at its site": 2, "is shallow in r²SCAN, and may ionise in a larger cell": 2}, "mean": {"r²SCAN": 80.8, "LAK": 82.5, "HSE06": 83.1}, "standard_deviation": {"r²SCAN": 30.3, "LAK": 32.0, "HSE06": 31.5}, "least": {"r²SCAN": 4.7, "LAK": 3.4, "HSE06": 3.7}, "most": {"r²SCAN": 134.1, "LAK": 137.2, "HSE06": 137.9}}, "⁶⁹Ga's isotropic coupling at the metal with the most spin at charge +1, in MHz": {"values": 31, "how_many_of_those_are_of_a_form_that": {"lies over another that a wider search found at its site": 2, "is shallow in r²SCAN, and may ionise in a larger cell": 2}, "mean": {"r²SCAN": 2042, "LAK": 2093, "HSE06": 2102}, "standard_deviation": {"r²SCAN": 725, "LAK": 765, "HSE06": 755}, "least": {"r²SCAN": 958, "LAK": 959, "HSE06": 967}, "most": {"r²SCAN": 3353, "LAK": 3433, "HSE06": 3450}, "mean_by_the_atom's_neighbours,_or_for_a_hydroxyl's_H_by_its_O's": {"3 O (26 values)": {"r²SCAN": 2082, "LAK": 2141, "HSE06": 2135}, "4 O (5 values)": {"r²SCAN": 1833, "LAK": 1844, "HSE06": 1930}}}}